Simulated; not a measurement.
{"formula": "Cr(PO4)(OH)", "space_group": "P-1", "property": "Bader charges", "method": {"name": "r²SCAN+U (U = 1 eV on Cr), with Bader's analysis of the density", "program": "our DFT code", "known_error": "In our tests on over 100 crystals, our DFT code's and VASP's mean charges of an element differed by 0.01 e in the median, and by about 0.3 e at most, in perchlorates, where our DFT code's match a calculation with all the electrons."}, "notes": ["Sites are numbered by element in the order of the structure's list, and are given only where an element's atoms differ by 0.05 e or more.", "A Bader charge is not an oxidation state: in a salt it's usually smaller, and in an alloy it also counts how the atoms share the space.", "Our own script averages the atoms' charges, and gives any maximum of the density on a bond between two like atoms of a non-metal or metalloid to those atoms.", "Electrons between the atoms, as in an electride, count as an atom's unless the density has a maximum there.", "The remaining notes are on the crystal's structure and ground state.", "r²SCAN+U can choose the wrong magnetic order, or give one to a crystal that really has none."], "caution": "The crystal's structure or ground state is in some doubt; see the notes after the results.", "values": {"mean_charges_e": {"Cr": 2.18, "H": 0.64, "P": 3.89, "O": -1.34}, "charges_of_unlike_sites_e": {"O1": -1.4, "O2": -1.1, "O3": -1.36, "O4": -1.42, "O5": -1.43}, "mean_basin_volumes_Å3": {"Cr": 6.8, "H": 1.9, "P": 2.7, "O": 14.1}}, "structure": {"cell": {"a": 5.148, "b": 5.119, "c": 7.09, "alpha": 105.84, "beta": 107.69, "gamma": 100.98}, "sites": [["Cr", "1a", 0, 0, 0], ["Cr", "1b", 0, 0, 0.5], ["H", "2i", 0.3165, -0.0636, 0.3025], ["P", "2i", 0.3214, 0.6706, 0.7637], ["O", "2i", 0.1006, 0.6806, 0.8672], ["O", "2i", 0.1162, 0.9348, 0.258], ["O", "2i", 0.2559, 0.3647, 0.6119], ["O", "2i", 0.3073, 0.8682, 0.632], ["O", "2i", 0.3768, 0.2415, 0.0729]], "relaxed_in": "r²SCAN+U (U = 1 eV on Cr)", "starting_structure": "a calculated one from the Materials Project"}, "ground_state": {"method": "r²SCAN+U", "program": "our DFT code", "energy_above_hull_meV_per_atom": 36, "magnetic_order": "ferromagnetic"}, "notes_on_the_results": {"notes": ["The remaining notes are on the crystal's structure and ground state.", "The crystal comes out as a metal with its U, which suits insulators: a U favours moments, and an order of charges or orbitals that would open a gap can be missed."]}, "run_times": {"this_property": ["Our DFT code, r²SCAN+U single point with Bader charges (16 atoms, 768 k-points, spin-polarised): 1.9 min on 16 vCPUs (Intel Xeon)."]}}